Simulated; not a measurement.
{"material": "amorphous SiO₂/largely crystalline HfO₂ with an oxide layer of Be, at 3.6×10¹⁴ cations/cm²", "family": "thinner and thicker dipole layers between amorphous silica and largely crystalline hafnia", "design": {"dopant": "Be", "codopant": null, "share": 50, "cations": 4}, "added_cations_1e14_per_cm2": {"Be": 3.63}, "method": "Learned potentials made this structure. NEP89 quenched the two films, and PET-MAD relaxed them, and then, with every mass set to 25 u, melted the middle of the stack at 5000 K, held it at 3200 K for 4.5 ps, cooled it to 1400 K in 9 ps and then to 100 K, and relaxed it. r²SCAN at 500 eV (PAW, Γ point, dipole correction) then relaxed it for up to 12 steps, towards 0.12 eV/Å. Atoms tagged 0 stayed where the potentials put them, and those tagged 2 moved as one body. The undoped stacks' and crystalline oxides' values were calculated beforehand in the DFT code, with the same PAW files. A threshold shift is the vacuum step of a blank, which is the same stack with a layer of HfO₂, less this stack's. The blank's layer has as many cations as this one. What HSE06 adds to the blank is taken from a blank with eight. No cell was tested for whether bonds still join the silica to the hafnia.", "check_against_measurements": "At this dose the method failed its check. With La, Al and Y, mean shifts from the blank were 0.165 V off, where predicting no shift gives 0.166, though the three came out in the measured order. From the stack with no layer, which wasn't the check's zero, they were 0.05 V off. The measured values were interpolated or scaled from other doses, and the other elements and quantities are unchecked at this one. No measured shift was compared for Be.", "limits": "There is no silicon channel, gate metal or fixed charge, and the layer was put at the interface by hand. The potentials have no explicit long-range electrostatics. PET-MAD's energies favour large dipoles more than r²SCAN's do, so it probably exaggerates differences between layers. The slab's free faces can set its gap. The melt's height is fixed by an assumed volume for each oxide, which the added thickness mostly repeats.", "note": "This is one small glass. Its step scatters from glass to glass by 0.6 to 1.2 V, depending on the layer, so only the mean of many is a prediction. A state's shares are as the DFT code divides it among the atoms, and another division would give other shares.", "zero_of_the_shifts": "The blank only adds HfO₂ to HfO₂, which should shift nothing, yet its vacuum step lies 0.21 ± 0.05 V from that of the stack with no layer, for an unknown cause. So the zero of these shifts is unsure by about that much, and those from the blank were mostly more negative than the measured ones.", "threshold_shift_of_all_cells_V": {"mean": 0.007, "standard_error": 0.064, "cells": 128, "mean_from_the_stack_with_no_layer": 0.22}, "r2SCAN": {"vacuum_step_hafnia_less_silica_eV": -2.293, "slab_gap_eV": 4.155, "highest_filled_state_shares": {"O": 0.95, "Si": 0.02, "Hf": 0.03, "Be": 0.0}, "lowest_empty_state_shares": {"O": 0.39, "Si": 0.0, "Hf": 0.61, "Be": 0.0}, "threshold_shift_V": 0.783, "largest_force_left_eV_per_angstrom": 0.067, "dopants": {"Be": {"effective_coordination_number": 2.87, "oxygen_bond_angstrom": 1.555, "share_of_its_oxygens_on_Si": 0.6, "share_of_its_oxygens_on_Hf": 0.4}}, "Si_O_Si_bridges": 42, "oxygens_on_one_Si": 12, "O_O_bonds": 0}, "structure_from_the_learned_potentials": {"cell_angstrom": [10.5, 10.5, 27.0], "elements": "O O O O O O Si O Si Si Si O O O O O Si Si Si O O O O O O Si Si Si O O O Si O O O O Si O O O O Si O O O O Si Si O O Si Si O O Si O O O O O Si Si Si Si O O O Si O O O Si O O Hf O O Hf O Hf O O O Hf O Hf O O O O Hf O Hf Hf Hf Hf O O O O O O Hf O O O Hf O Hf O O O O Hf O O Hf Hf O O O Hf O O Hf O Hf O O O Hf Hf O O O Hf Hf O O O O Hf O O Be Be Be O Be O O O", "tags": "10111001101101000101001001100010000101111001000010001111001111100101010121112212222122111221211121121122211112112222121221122112211122122111222111111111", "positions_angstrom": [[7.822, 2.607, 9.733], [5.072, 6.774, 6.333], [4.504, 7.068, 9.758], [8.23, 4.326, 11.663], [7.883, 9.682, 12.193], [7.881, 7.636, 5.996], [1.552, 8.604, 6.338], [6.58, 8.344, 10.763], [3.31, 5.893, 9.586], [4.148, 9.952, 6.17], [8.666, 0.552, 12.712], [0.849, 8.969, 14.579], [2.979, 3.093, 6.24], [3.478, 2.419, 11.575], [3.766, 5.393, 8.062], [9.77, 1.144, 8.427], [4.413, 2.364, 6.471], [4.614, 9.88, 13.632], [8.202, 1.289, 8.831], [3.648, 4.88, 10.828], [1.189, 4.68, 7.822], [5.832, 3.13, 6.163], [0.944, 1.648, 14.797], [2.469, 7.542, 7.202], [9.342, 5.638, 5.274], [1.716, 8.237, 13.395], [3.57, 0.845, 11.538], [9.357, 4.074, 5.721], [6.7, 7.83, 8.187], [0.802, 9.751, 7.202], [1.684, 6.262, 9.564], [0.252, 5.694, 8.683], [4.373, 0.968, 5.623], [9.897, 6.681, 7.682], [2.63, 5.498, 5.74], [7.029, 5.931, 9.937], [3.447, 0.871, 8.624], [7.725, 1.764, 12.197], [0.768, 9.923, 9.827], [5.818, 3.447, 11.468], [8.635, 6.946, 11.765], [7.42, 2.819, 6.443], [1.883, 1.278, 8.441], [4.021, 4.047, 13.467], [0.444, 3.66, 5.633], [4.423, 2.023, 8.06], [1.805, 4.212, 6.365], [0.62, 0.262, 8.441], [6.139, 6.524, 16.033], [3.784, 10.035, 7.763], [9.432, 7.019, 6.142], [6.34, 7.835, 6.61], [4.17, 0.765, 14.423], [9.705, 5.332, 9.834], [6.13, 7.257, 9.619], [3.147, 9.056, 13.647], [8.34, 2.939, 5.035], [7.462, 1.465, 7.376], [5.746, 8.838, 14.024], [3.748, 0.321, 10.062], [4.28, 3.796, 11.886], [8.421, 5.679, 10.798], [1.912, 5.902, 15.054], [3.541, 6.37, 6.788], [8.438, 3.956, 7.119], [7.613, 0.03, 9.593], [2.795, 9.296, 5.465], [7.374, 3.023, 11.247], [5.598, 9.187, 6.045], [10.073, 0.47, 11.894], [0.24, 7.899, 5.599], [0.819, 10.097, 11.415], [7.833, 3.058, 19.947], [3.417, 10.187, 16.354], [7.756, 6.561, 17.776], [6.515, 4.91, 18.0], [7.832, 10.059, 19.947], [3.994, 1.304, 20.444], [3.305, 6.08, 15.987], [1.329, 6.553, 21.539], [7.877, 1.306, 21.904], [10.361, 6.555, 20.145], [10.36, 3.055, 20.147], [9.804, 1.364, 15.986], [2.624, 4.804, 21.915], [1.329, 3.053, 21.54], [6.708, 8.341, 17.722], [5.938, 3.119, 16.27], [8.87, 1.297, 18.239], [7.876, 4.805, 21.902], [6.584, 3.052, 21.534], [1.014, 8.585, 11.999], [9.246, 4.804, 20.431], [2.382, 3.183, 17.802], [7.526, 3.078, 17.752], [7.442, 10.309, 17.919], [0.183, 1.303, 21.96], [1.243, 4.903, 18.094], [4.829, 0.012, 12.163], [5.437, 1.302, 21.965], [0.918, 6.684, 16.096], [6.184, 10.325, 16.199], [1.33, 10.052, 21.54], [0.182, 4.804, 21.961], [2.583, 6.557, 19.958], [3.659, 8.229, 18.323], [2.356, 6.581, 17.84], [9.076, 4.738, 18.198], [4.857, 1.334, 16.501], [10.359, 10.053, 20.148], [8.932, 0.703, 14.26], [6.234, 1.432, 18.113], [5.107, 10.053, 20.152], [6.583, 6.552, 21.533], [2.624, 1.307, 21.916], [5.436, 8.302, 21.965], [5.065, 4.907, 16.557], [9.247, 1.304, 20.432], [3.47, 1.374, 18.215], [2.582, 3.058, 19.956], [7.834, 6.557, 19.946], [10.216, 8.423, 16.586], [1.971, 6.693, 13.636], [2.624, 8.306, 21.913], [3.996, 8.303, 20.442], [3.46, 3.04, 16.043], [2.067, 0.138, 14.9], [5.436, 4.803, 21.964], [7.876, 8.305, 21.901], [0.537, 2.71, 17.306], [2.413, 9.819, 17.976], [6.828, 8.419, 15.651], [0.182, 8.302, 21.962], [5.107, 3.053, 20.152], [0.839, 10.365, 16.706], [6.584, 10.052, 21.534], [9.247, 8.303, 20.431], [1.675, 4.373, 14.791], [9.174, 8.072, 18.333], [1.174, 8.223, 18.034], [5.108, 6.552, 20.15], [3.994, 4.803, 20.443], [2.582, 10.059, 19.957], [3.806, 4.826, 18.216], [7.092, 9.822, 10.765], [2.996, 3.634, 14.561], [7.78, 8.149, 11.806], [2.107, 0.375, 12.108], [10.44, 4.135, 17.703], [8.73, 9.878, 16.381], [8.579, 7.301, 15.961], [8.607, 2.903, 16.152]]}, "structure_after_r2SCAN": {"cell_angstrom": [10.5, 10.5, 27.0], "elements": "O O O O O O Si O Si Si Si O O O O O Si Si Si O O O O O O Si Si Si O O O Si O O O O Si O O O O Si O O O O Si Si O O Si Si O O Si O O O O O Si Si Si Si O O O Si O O O Si O O Hf O O Hf O Hf O O O Hf O Hf O O O O Hf O Hf Hf Hf Hf O O O O O O Hf O O O Hf O Hf O O O O Hf O O Hf Hf O O O Hf O O Hf O Hf O O O Hf Hf O O O Hf Hf O O O O Hf O O Be Be Be O Be O O O", "tags": "10111001101101000101001001100010000101111001000010001111001111100101010121112212222122111221211121121122211112112222121221122112211122122111222111111111", "positions_angstrom": [[7.823, 2.597, 9.745], [5.072, 6.774, 6.333], [4.51, 7.028, 9.782], [8.215, 4.323, 11.671], [7.844, 9.66, 12.198], [7.881, 7.636, 5.996], [1.552, 8.604, 6.338], [6.569, 8.331, 10.751], [3.317, 5.854, 9.601], [4.148, 9.952, 6.17], [8.662, 0.501, 12.732], [0.809, 8.808, 14.599], [2.979, 3.093, 6.24], [3.465, 2.365, 11.718], [3.766, 5.393, 8.062], [9.77, 1.144, 8.427], [4.413, 2.364, 6.471], [4.582, 9.744, 13.652], [8.202, 1.289, 8.831], [3.66, 4.816, 10.838], [1.189, 4.68, 7.822], [5.832, 3.13, 6.163], [0.94, 1.467, 14.868], [2.469, 7.542, 7.202], [9.342, 5.638, 5.274], [1.674, 8.108, 13.395], [3.571, 0.797, 11.564], [9.357, 4.074, 5.721], [6.7, 7.83, 8.187], [0.802, 9.751, 7.202], [1.695, 6.232, 9.578], [0.252, 5.694, 8.683], [4.373, 0.968, 5.623], [9.897, 6.681, 7.682], [2.63, 5.498, 5.74], [7.033, 5.918, 9.93], [3.447, 0.871, 8.624], [7.777, 1.754, 12.219], [0.757, 9.896, 9.817], [5.818, 3.38, 11.488], [8.643, 6.943, 11.746], [7.42, 2.819, 6.443], [1.883, 1.278, 8.441], [4.074, 4.013, 13.528], [0.444, 3.66, 5.633], [4.423, 2.023, 8.06], [1.805, 4.212, 6.365], [0.62, 0.262, 8.441], [6.098, 6.335, 16.054], [3.784, 10.035, 7.763], [9.432, 7.019, 6.142], [6.34, 7.835, 6.61], [4.149, 0.592, 14.506], [9.702, 5.317, 9.826], [6.129, 7.237, 9.612], [3.104, 8.935, 13.657], [8.34, 2.939, 5.035], [7.462, 1.465, 7.376], [5.714, 8.7, 14.052], [3.822, 0.384, 10.065], [4.291, 3.751, 11.932], [8.423, 5.666, 10.792], [1.893, 5.746, 15.063], [3.541, 6.37, 6.788], [8.438, 3.956, 7.119], [7.629, 0.022, 9.591], [2.795, 9.296, 5.465], [7.385, 3.0, 11.264], [5.598, 9.187, 6.045], [10.077, 0.374, 11.938], [0.24, 7.899, 5.599], [0.814, 10.015, 11.411], [7.808, 2.859, 20.0], [3.389, 9.982, 16.428], [7.727, 6.37, 17.816], [6.496, 4.72, 18.02], [7.808, 9.86, 20.0], [3.969, 1.106, 20.497], [3.277, 5.9, 16.022], [1.304, 6.355, 21.592], [7.852, 1.108, 21.957], [10.336, 6.357, 20.198], [10.335, 2.856, 20.2], [9.79, 1.183, 16.028], [2.599, 4.605, 21.968], [1.304, 2.855, 21.593], [6.682, 8.131, 17.763], [5.934, 2.907, 16.332], [8.863, 1.078, 18.286], [7.851, 4.607, 21.955], [6.559, 2.854, 21.587], [0.992, 8.496, 11.997], [9.222, 4.606, 20.484], [2.38, 3.002, 17.845], [7.507, 2.879, 17.804], [7.437, 10.09, 17.963], [0.158, 1.105, 22.013], [1.228, 4.718, 18.151], [4.794, -0.077, 12.208], [5.412, 1.104, 22.018], [0.894, 6.501, 16.118], [6.136, 10.102, 16.276], [1.305, 9.854, 21.593], [0.157, 4.606, 22.014], [2.558, 6.358, 20.011], [3.623, 8.036, 18.38], [2.334, 6.392, 17.877], [9.068, 4.53, 18.27], [4.853, 1.134, 16.562], [10.334, 9.855, 20.201], [8.896, 0.592, 14.294], [6.231, 1.216, 18.172], [5.082, 9.855, 20.205], [6.558, 6.354, 21.586], [2.599, 1.108, 21.969], [5.411, 8.104, 22.018], [5.048, 4.701, 16.574], [9.222, 1.106, 20.485], [3.457, 1.192, 18.264], [2.557, 2.86, 20.01], [7.809, 6.359, 20.0], [10.188, 8.216, 16.62], [1.943, 6.567, 13.656], [2.599, 8.107, 21.966], [3.971, 8.105, 20.495], [3.456, 2.898, 16.081], [2.047, -0.046, 14.975], [5.411, 4.605, 22.018], [7.851, 8.107, 21.954], [0.535, 2.518, 17.379], [2.37, 9.618, 18.033], [6.791, 8.223, 15.686], [0.157, 8.104, 22.015], [5.082, 2.855, 20.205], [0.792, 10.158, 16.758], [6.559, 9.854, 21.587], [9.222, 8.105, 20.484], [1.68, 4.218, 14.773], [9.143, 7.904, 18.384], [1.141, 8.015, 18.073], [5.083, 6.354, 20.203], [3.969, 4.605, 20.496], [2.557, 9.861, 20.01], [3.797, 4.64, 18.258], [7.103, 9.796, 10.745], [3.021, 3.516, 14.578], [7.763, 8.132, 11.789], [2.113, 0.274, 12.067], [10.434, 3.934, 17.784], [8.678, 9.657, 16.384], [8.555, 7.079, 16.025], [8.608, 2.725, 16.222]]}, "run_times": ["melt and quench of 2 cells with the learned potential PET-MAD, 64 runs (152 atoms): 2,042 to 4,110 s each on 4 vCPUs (AMD EPYC, Intel Xeon).", "r²SCAN relaxation, 128 runs (152 atoms): 95 to 919 s each on 16 vCPUs (AMD EPYC, Intel Xeon).", "HSE06 single point, 4 runs (152 atoms): 384 to 696 s each on 16 vCPUs (AMD EPYC, Intel Xeon)."]}